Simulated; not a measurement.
{"formula": "(CH3NH3)2AgInBr6", "space_group": "P-3", "property": "refractive index and optical absorption", "method": {"name": "r²SCAN+rVV10 by independent particles, moved to HSE06's gap, without excitons, local fields, phonons or spin–orbit coupling", "program": "dft", "known_error": "In our tests on 54 crystals with direct gaps over 1.2 eV, it missed the refractive index measured below the gap by 3% on average, while Abbe numbers were about a quarter too high, and absorption near the edge was often only half the measured."}, "notes": ["Local fields would lower the index and the absorption most for light polarised perpendicular to its chains.", "The onsets share the error of HSE06's gap. In our tests on 80 compounds of Cu or Ag, HSE06 missed the measured gap by 0.35 eV on average, and was usually too narrow.", "The remaining notes are on the crystal's structure and ground state.", "r²SCAN+rVV10 puts Cu's and Ag's filled d levels too high, so such a compound's gap is typically 0.6 to 1.1 eV too narrow, and can close."], "caution": "Some of these results are doubtful; see the notes after them.", "values": {"refractive_index_at_long_wavelengths": 1.84, "electronic_permittivity": 3.37, "refractive_index_at_589_nm": 1.88, "refractive_index_at_589_nm_by_polarisation": {"across c": 1.86, "along c": 1.9}, "birefringence_at_long_wavelengths": 0.034, "birefringence_at_589_nm": 0.035, "abbe_number": 29, "onset_of_direct_absorption_at_1_per_μm_eV": 4.39, "onset_above_band_gap_eV": 0.96, "onset_of_direct_absorption_at_10_per_μm_eV": 4.96, "direct_absorption_at_589_nm_per_μm": 0, "efficiency_of_an_ideal_solar_cell_0.5_μm_thick_by_direct_absorption_percent": 0.4}, "structure": {"cell": {"a": 7.582, "c": 7.081}, "sites": [["Ag", "1a", 0, 0, 0], ["In", "1b", 0, 0, 0.5], ["C", "2d", "1/3", "2/3", 0.1345], ["N", "2d", "1/3", "2/3", 0.3441], ["H", "6g", 0.1904, 0.5389, 0.0861], ["H", "6g", 0.2137, 0.6794, 0.3962], ["Br", "6g", 0.1219, 0.326, 0.7246]], "relaxed_in": "r²SCAN+rVV10", "starting_structure": "a calculated one from the Open Quantum Materials Database"}, "ground_state": {"method": "r²SCAN+rVV10", "program": "dft", "energy_above_hull_meV_per_atom": 30, "magnetic_order": "none"}, "notes_on_the_results": {"notes": ["Every transition is moved up by 0.83 eV, which makes the least direct gap 3.42 eV, as in HSE06. That is also its band gap.", "The transition across r²SCAN+rVV10's least direct gap, at Γ, is forbidden or nearly so: its Kane energy 2|p|²/m is under 0.01 eV. The first transition at that point whose mean Kane energy is 1 eV or more lies 1.00 eV higher.", "Direct absorption that is under 1 per μm, but can still matter in a thick piece, begins at the least direct gap of 3.42 eV.", "Some polarisation reaches 1 per μm at 3.67 eV, but from 3.82 to 4.37 eV none does, and only at 4.77 eV do they all. By axis, it is first reached at 3.67 eV across c and 4.77 eV along c. In between, the strongest absorption falls back to 0.29 per μm, at 4.23 eV.", "Up to 10 eV, the mean ε₂, smoothed by 0.1 eV, has peaks of 1.0 at 5.4 eV, 4.3 at 6.9 eV and 4.8 at 8.6 eV.", "Spin–orbit coupling, which is left out, narrows the band gap by 0.06 eV, and may move the onsets by as much.", "A weaker band lies below the main absorption, and the onset at 1 per μm may be either's."]}, "run_times": {"this_property": ["HSE06 single point with band energies (24 atoms, 36 k-points, bands at 2 k-points): 32 s on 16 vCPUs (Intel Xeon).", "r²SCAN+rVV10 single point with independent-particle optics (24 atoms, 4×4×4 k-mesh, 127 bands, k·p interpolation between the k-points): 20 s on 16 vCPUs (Intel Xeon).", "r²SCAN+rVV10 single point with independent-particle optics (24 atoms, 4×4×4 k-mesh, 1 k-point for the optics, 39 empty bands): 15 s on 16 vCPUs (Intel Xeon).", "Together these used 18 vCPU-minutes."]}}